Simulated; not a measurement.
{"formula": "USnTe", "space_group": "P4/nmm", "property": "magnetic ground state among collinear orders", "method": {"name": "r²SCAN+rVV10", "program": "dft", "known_error": "On compounds of Ce, Yb and the actinides in our tests, it told rightly whether a magnet has a net moment or is an antiferromagnet in 29 of 41, and gave moments to 30 of 43 that have no magnetic order."}, "notes": ["The moments are spins alone, and a site's is that within a sphere whose radius is about 0.4 of its atom's shortest bond.", "The values with spin–orbit coupling rest on a further run, with no atom moved and the spins started along c. All the others leave it out.", "A partly filled 5f shell has several states in r²SCAN, and a calculation can end in one that is up to 0.1 eV per atom above the lowest, with another gap and another ranking of the magnetic orders. In our tests, r²SCAN's volumes for metals with moments on uranium ran from 4% too small to 7% too large.", "The moments on uranium are the spins alone, without the orbital moment, which opposes the spin and is usually as large or larger. The real moments on uranium, and their order, may be quite different, and in many such metals they vanish.", "DFT can miss strong correlation in the 5f bands of uranium, so the real states at the Fermi level may be quite different.", "r²SCAN+rVV10 can give a metal moments that are too large, or that the real one lacks, and can choose the wrong order."], "caution": "Some of these results are doubtful; see the notes after them.", "structure": {"origin_choice": 2, "cell": {"a": 4.267, "c": 9.326}, "sites": [["U", "2c", 0.25, 0.25, 0.2755], ["Sn", "2a", 0.75, 0.25, 0], ["Te", "2c", 0.25, 0.25, 0.6284]], "relaxed_in": "r²SCAN+rVV10", "starting_structure": "a measured one from the Crystallography Open Database"}, "values": {"magnetic_order": "antiferromagnetic", "kind_of_order_is_decided_in_this_method": true, "net_moment_μB_per_formula_unit": 0.0, "site_moments_μB": {"U": [2.47, -2.47], "Te": [0.07, -0.07]}, "with_spin_orbit": {"sizes_of_spin_moments_μB": {"U": 2.3}}, "without_it_on_the_same_k_points": {"sizes_of_spin_moments_μB": {"U": 2.46}}, "list_of_orders": [{"order": "the ground state's order (spins opposed in none of the U–U pairs at 4.26 Å, none at 5.16 Å, all at 5.98 Å and none at 6.03 Å)", "energy_meV_per_magnetic_atom": -19.9}, {"order": "spins opposed in none of the U–U pairs at 4.26 Å, all at 5.16 Å, all at 5.98 Å and none at 6.03 Å", "energy_meV_per_magnetic_atom": -14.2}, {"order": "spins opposed in half of the U–U pairs at 4.26 Å, half at 5.16 Å, half at 5.98 Å and all at 6.03 Å", "energy_meV_per_magnetic_atom": -4.3}, {"order": "parallel spins", "energy_meV_per_magnetic_atom": 0}]}, "ground_state": {"method": "r²SCAN+rVV10", "program": "dft", "energy_above_hull_meV_per_atom": 0}, "notes_on_the_results": {"notes": ["By their coarse meshes of k-points, the list's energies can be several meV off.", "Spins are parallel out to 5.16 Å, and opposed in all of the U–U pairs at 5.96 Å and in none at 6.03 Å. The spins form (001) layers 4.2 to 5.1 Å apart, two up and two down. The pairs that Te bridges at over 140° are U–Te–U at 6.03 Å (147°), all parallel.", "This is the lowest state found from seven collinear starts. The list's distances and energies, per U, are from rougher runs with fewer k-points, on the structure relaxed from parallel spins. With the two compared states relaxed and with the full k-points, this state lies 12.4 meV per U below parallel spins. The list leaves out further states, from +1.4 up."]}}